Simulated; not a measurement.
{"formula": "Ag3TeS", "space_group": "R-3", "property": "electric field gradients and quadrupole couplings", "method": {"name": "r²SCAN", "program": "dft", "known_error": "In our tests on 74 crystals, 83 quadrupole couplings of various elements lay typically 10% from the measured ones, and within 25% four times in five, though small ones can be far off."}, "notes": ["The gradients are for atoms at rest. Vzz is the tensor's principal value of largest size. A coupling is the size of eQVzz/h, for the isotope's tabulated quadrupole moment Q (Stone, IAEA, INDC(NDS)-0833, 2021).", "Spin–orbit coupling is left out, which can move the gradients at and beside Te. In our tests it moved some heavy elements' by next to nothing, and Bi's in Bi₂Se₃ by over half."], "caution": "Some of these results are doubtful; see the notes after them.", "structure": {"cell": {"a": 6.783, "c": 16.428}, "sites": [["Ag", "18f", 0.0307, 0.254, 0.0723], ["Te", "6c", 0, 0, 0.231], ["S", "6c", 0, 0, 0.4365]], "relaxed_in": "r²SCAN", "starting_structure": "a calculated one from the Alexandria database"}, "values": {"sites": {"Ag": {"Vzz_1e21_V_per_m2": 6.11, "asymmetry": 0.67}, "Te": {"Vzz_1e21_V_per_m2": 14.7, "asymmetry": 0.0}, "S": {"Vzz_1e21_V_per_m2": 19.9, "asymmetry": 0.0, "Vzz_axis": "along c (towards a neighbouring S)", "isotope": "33S", "quadrupole_coupling_size_MHz": 33.4, "highest_NQR_line_MHz": 16.7}}}, "ground_state": {"method": "r²SCAN", "program": "dft", "energy_above_hull_meV_per_atom": 100, "magnetic_order": "none"}, "notes_on_the_results": {"notes": ["By Löwdin's projections, S's p orbital along the axis of Vzz holds 1.10 electrons, and the two across it 1.72 each on average. These counts move charge from anions to cations, so they compare only between sites with like neighbours, and to about 0.03 electron. In our tests such counts followed large changes of a gradient, but not always those of about 10%.", "At Ag and Te, a coarser mesh of k-points may change the gradient by up to a quarter, or by 0.04 × 10²¹ V/m² where it is small.", "The remaining notes are on the crystal's structure and ground state.", "Another structure of this formula, one from Alexandria in space group P-1, lies 40 meV per atom below the crystal."]}, "run_times": {"this_property": ["r²SCAN single point with electric field gradients, 2 runs (10 atoms): 13 s (12×12×12 k-mesh) and 16 s (10×10×10 k-mesh) on 16 vCPUs.", "r²SCAN single point (10 atoms, 432 k-points): 17 s on 16 vCPUs (Intel Xeon).", "Together these used 12 vCPU-minutes."]}}